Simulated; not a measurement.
{"material": "P2₁/m MoTe₂(001) on P6₃/mmc Os(0001)", "family": "joints between two conductors", "design": {"substrate": "Os", "film": "MoTe2 P2_1/m", "fit": 1}, "method": "One abrupt interface between two stoichiometric slabs in vacuum, at 0 K, with the film strained to the substrate. Indices are on the axes of each space group's standard setting. Each crystal was relaxed beforehand in r²SCAN+rVV10 in VASP. The learned potential PET-MAD ranked its faces and endings, and with D3 chose the arrangement, and but for magnetic metals and some other magnets set the film's thinning and inner displacements and each slab's far face, which DFT holds as they are. r²SCAN+rVV10 in our DFT code (PAW, 480 eV, dipole correction) relaxed up to 6 Å on each side of the interface, and the same atoms of each slab alone, for up to three pairs of endings. The values are those of the pair with the highest work of separation less the cost of its two cuts, which is the potential's less what the bare slabs gain in DFT.", "check_against_measurements": {"summary": "The works were compared with published values for 30 pairs. The 6 pairs of solid elements, whose values rest on estimated surface energies, were 0.27 J/m² off (root mean square), but the 24 of a metal on a carbide, nitride or boride, mostly measured as liquid drops and then raised by 28% (the median by which the solid metals' calculated surface energies exceed their liquids' measured surface tensions), were 1.3 J/m² too high on average, and their differences hardly beat predicting none (1.15 against 1.26 J/m²). The work functions of 41 faces, nearly all of elements, were 0.31 eV off, and 0.11 eV too low on average. Works between other compounds, and the distance, are unchecked. About a fifth of the library was added after this comparison: most of its magnets, ordered alloys and semimetals, every crystal of over 24 atoms, and those with Pr, Nd or a noble gas.", "properties": {"work of separation": {"bar": "missed, with an error in a change of 1.18 J/m², against a bar of 0.45 and 1.44 for predicting no change", "least_change_taken_as_resolved": "1.45 J/m²"}, "contact potential": {"bar": "missed, with an error in a change of 0.41 eV, against a bar of 0.30 and 0.82 for predicting no change", "least_change_taken_as_resolved": "0.45 eV"}}}, "warnings": ["Nothing tests how far the two crystals would react in time, or whether this interface could be grown. Other faces, endings or oxygen contents can give very different values."], "caution": "Some of these results are doubtful; see the notes after them.", "substrate": {"formula": "Os", "space_group": "P6_3/mmc", "lattice_lengths_A": [2.728, 2.728, 4.315], "face": "(0001)", "cells_in_the_ending": 1, "outer_planes_before_relaxing": "Os, Os at 2.2 Å", "bare_work_function_eV": 5.47}, "film": {"formula": "MoTe2", "space_group": "P2_1/m", "lattice_lengths_A": [6.331, 3.497, 14.167], "face": "(001)", "cells_in_the_ending": 1, "outer_planes_before_relaxing": "Te, Te at 0.6 Å, Mo₂ at 2.1 Å", "on_the_relaxed_bare_face": "each element's outermost atom lies at a depth of 0.0 Å for Te and 1.9 Å for Mo", "note": "The lattice lengths are the unstrained crystal's, and the bare levels the strained film's.", "bare_work_function_eV": 4.8}, "fit": "2 cells of MoTe₂(001) on 7 of Os(0001), with [010] along [5-4-10], in 45.1 Å² and 66 atoms; the film is strained by +3.2% and −1.2% in the plane and −1.5% along its normal", "values": {"work_of_separation_J_per_m2": 1.72, "shortest_distance_across_A": 2.65, "contact_potential_eV": -0.68}, "standard_errors": {"contact_potential_eV": 0.01}, "definitions": {"work_of_separation_J_per_m2": "The energy to part the interface into two relaxed slabs, with the film still strained.", "shortest_distance_across_A": "The shortest distance between an atom of the substrate and one of the film.", "contact_potential_eV": "The film's work function less the substrate's, on the bare faces that join.", "standard_errors": "Rough allowances for tied endings, a field in a slab, charge in r²SCAN's bands or a semimetal's gap on the k-mesh. They aren't statistical, and leave out the method's own error."}, "search": ["the learned potential PET-MAD, with D3's dispersion, relaxed 64 placings of 2 pairs of endings, and has a work of separation of 1.69 J/m² for this one", "Os ends, before relaxing and in one cell of its face, in Os, Os at 2.2 Å", "MoTe₂ ends, before relaxing and in one cell of its face, in Te, Te at 0.6 Å, Mo₂ at 2.1 Å"], "other_endings": ["in the same DFT with MoTe₂ ending in another arrangement of the same planes, which ranks 0.01 J/m² behind: contact potential −0.65 eV and work of separation 1.72 J/m², with a bare work function of 4.82 eV for MoTe₂ and Te–Os nearest across (its joined cell's furthest atom, of Te, moved 0.44 Å)", "another pair of endings ties with the first, in this ranking or in the potential's alone, so its values could have come first"], "bonding": "shortest distance across 2.65 Å (Te–Os, the film's atom first); contacts within 1.17 times their covalent radii and 0.7 Å of both atoms' shortest: Te–Os 17.7 per nm² at 2.65–3.22 Å", "structure": {"cell_A": [[-1.364, 7.089, 0.0], [-5.457, -4.726, 0.0], [0.0, 0.0, 38.4]], "symbols": "Os Os Os Os Os Os Os Os Os Os Os Os Os Os Os Os Os Os Os Os Os Os Os Os Os Os Os Os Os Os Os Os Os Os Os Os Os Os Os Os Os Os Te Te Mo Mo Te Te Te Te Mo Mo Te Te Te Te Mo Mo Te Te Te Te Mo Mo Te Te", "substrate_atoms": 42, "positions_from_the_learned_potential_A": [[-4.09, -0.79, 7.27], [-2.73, -1.57, 9.36], [-4.09, -0.79, 11.54], [-2.73, -1.58, 13.69], [-4.11, -0.79, 15.88], [-2.73, -1.59, 17.95], [-5.45, 1.58, 7.27], [-4.09, 0.79, 9.36], [-5.46, 1.58, 11.54], [-4.09, 0.79, 13.7], [-5.46, 1.58, 15.89], [-4.1, 0.79, 17.95], [-2.72, 1.58, 7.27], [-1.36, 0.79, 9.36], [-2.73, 1.58, 11.54], [-1.36, 0.79, 13.7], [-2.73, 1.58, 15.88], [-1.34, 0.77, 17.92], [-4.09, 3.94, 7.27], [-2.73, 3.15, 9.36], [-4.09, 3.94, 11.54], [-2.73, 3.15, 13.7], [-4.11, 3.93, 15.88], [-2.73, 3.16, 17.94], [-5.45, -3.15, 7.27], [-5.45, 3.15, 9.36], [-5.46, -3.15, 11.54], [-5.46, 3.15, 13.69], [-5.44, -3.14, 15.89], [-5.48, 3.14, 18.03], [-1.36, 3.94, 7.27], [-5.45, -1.57, 9.36], [-1.36, 3.94, 11.54], [-5.46, -1.58, 13.69], [-1.35, 3.94, 15.88], [-5.43, -1.54, 18.01], [-1.36, -0.79, 7.27], [-1.36, 5.51, 9.36], [-1.36, -0.79, 11.54], [-1.36, 5.51, 13.69], [-1.36, -0.8, 15.86], [-1.37, 5.52, 17.96], [-5.35, -2.6, 31.13], [-3.33, 3.3, 30.54], [-5.08, -0.71, 29.19], [-1.49, 1.81, 28.98], [-3.23, -2.2, 27.67], [-1.22, 3.7, 27.05], [-3.11, -0.32, 24.35], [-5.83, -2.64, 23.78], [-3.41, -2.05, 22.36], [-2.23, 3.25, 22.14], [-5.29, -0.95, 20.73], [-2.6, 1.52, 20.15], [-6.03, 0.94, 31.13], [-2.65, -0.25, 30.54], [-5.76, 2.83, 29.19], [-2.17, 5.35, 28.98], [-3.92, 1.34, 27.67], [-0.53, 0.16, 27.05], [-3.97, 3.11, 24.13], [-1.18, 5.47, 23.58], [-4.15, 1.04, 22.28], [-1.51, 0.18, 22.22], [-5.81, 2.85, 20.85], [-2.99, 5.23, 20.4]], "relaxed_positions_A": [[-4.09, -0.79, 7.27], [-2.73, -1.57, 9.36], [-4.09, -0.79, 11.54], [-2.73, -1.58, 13.73], [-4.1, -0.79, 15.88], [-2.72, -1.58, 17.94], [-5.45, 1.58, 7.27], [-4.09, 0.79, 9.36], [-5.46, 1.58, 11.54], [-4.1, 0.79, 13.73], [-5.47, 1.58, 15.88], [-4.09, 0.78, 17.94], [-2.72, 1.58, 7.27], [-1.36, 0.79, 9.36], [-2.73, 1.58, 11.54], [-1.36, 0.79, 13.74], [-2.73, 1.58, 15.88], [-1.36, 0.8, 17.91], [-4.09, 3.94, 7.27], [-2.73, 3.15, 9.36], [-4.09, 3.94, 11.54], [-2.73, 3.16, 13.73], [-4.11, 3.93, 15.87], [-2.74, 3.15, 17.93], [-5.45, -3.15, 7.27], [-5.45, 3.15, 9.36], [-5.46, -3.15, 11.54], [-5.46, 3.15, 13.73], [-5.45, -3.14, 15.88], [-5.48, 3.13, 18.02], [-1.36, 3.94, 7.27], [-5.45, -1.57, 9.36], [-1.36, 3.94, 11.54], [-5.46, -1.57, 13.73], [-1.35, 3.95, 15.88], [-5.44, -1.54, 17.99], [-1.36, -0.79, 7.27], [-1.36, 5.51, 9.36], [-1.36, -0.79, 11.54], [-1.37, 5.51, 13.73], [-1.36, -0.8, 15.86], [-1.38, 5.52, 17.94], [-5.3, -2.59, 31.24], [-3.28, 3.31, 30.66], [-5.03, -0.7, 29.3], [-1.44, 1.82, 29.09], [-3.19, -2.19, 27.78], [-1.17, 3.71, 27.16], [-3.14, -0.28, 24.32], [-5.81, -2.65, 23.76], [-3.36, -2.09, 22.37], [-2.2, 3.25, 22.14], [-5.28, -0.94, 20.74], [-2.6, 1.54, 20.14], [-5.98, 0.95, 31.24], [-2.6, -0.24, 30.66], [-5.71, 2.84, 29.3], [-2.12, 5.36, 29.09], [-3.87, 1.36, 27.78], [-0.49, 0.17, 27.16], [-3.92, 3.13, 24.18], [-1.18, 5.5, 23.56], [-4.15, 1.16, 22.27], [-1.52, 0.17, 22.18], [-5.83, 2.89, 20.82], [-2.96, 5.23, 20.38]], "largest_force_eV_per_A": 0.012}, "notes_on_the_results": {"warnings": ["MoTe₂ has few states at its Fermi level, which its faces, strain or doping can therefore move, and it's calculated without spin–orbit coupling."]}, "run_times": ["structure search with the learned potential PET-MAD and D3 (66 atoms): 192 s on 16 vCPUs (AMD EPYC).", "r²SCAN+rVV10 relaxation of a slab in our DFT code, 5 runs (24 to 66 atoms): 95 to 896 s each on 16 vCPUs (Intel Xeon).", "r²SCAN+rVV10 single point of a slab in our DFT code, 2 runs (66 atoms): 138 to 284 s each on 60 vCPUs (AMD EPYC, Intel Xeon).", "r²SCAN+rVV10 single point of a slab in our DFT code, 3 runs (24 to 42 atoms): 85 to 133 s each on 16 vCPUs (Intel Xeon)."]}